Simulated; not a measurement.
{"formula": "In2HfF6", "space_group": "C2/m", "property": "refractive index and optical absorption", "method": {"name": "r²SCAN+rVV10 by independent particles, moved to HSE06's gap, without excitons, local fields, phonons or spin–orbit coupling", "program": "dft", "known_error": "In our tests on 54 crystals with direct gaps over 1.2 eV, it missed the refractive index measured below the gap by 3% on average, while Abbe numbers were about a quarter too high, and absorption near the edge was often only half the measured."}, "notes": ["Local fields would lower the index and the absorption most for light polarised perpendicular to its layers. In our tests on four layered semiconductors, that index less the one within the layers was 0.2 to 0.6 too high, so a large birefringence may be half the real one, and a small one many times too small or of the wrong sign.", "The onsets share the error of HSE06's gap. In our tests on 31 oxides and halides of Zn, Cd, Ga, In, Ge, Sn or Sb, HSE06's gap was nearly always narrower than the measured one, by 0.55 eV on average.", "Coordinates of k are in the reciprocal axes of the conventional cell.", "The remaining notes are on the crystal's structure and ground state.", "The gap of a halide in r²SCAN+rVV10 is typically 25 to 35% too narrow, by our tests."], "values": {"refractive_index_at_long_wavelengths": 1.87, "electronic_permittivity": 3.51, "refractive_index_at_589_nm": 1.97, "refractive_index_at_589_nm_by_polarisation": {"at 49° from c": 1.81, "along b": 1.82, "at 29° from a": 2.26}, "birefringence_at_long_wavelengths": 0.306, "birefringence_at_589_nm": 0.444, "abbe_number": 10, "onset_of_direct_absorption_at_1_per_μm_eV": 3.74, "onset_above_band_gap_eV": 0.5, "onset_of_direct_absorption_at_10_per_μm_eV": 3.74, "direct_absorption_at_589_nm_per_μm": 0, "efficiency_of_an_ideal_solar_cell_0.5_μm_thick_by_direct_absorption_percent": 0.4}, "structure": {"cell": {"a": 6.746, "b": 7.522, "c": 6.803, "beta": 109.48}, "sites": [["In", "4i", 0.3589, 0, 0.6681], ["Hf", "2a", 0, 0, 0], ["F", "4i", 0.3079, 0, 0.0276], ["F", "8j", 0.0498, 0.1858, 0.2201]], "relaxed_in": "r²SCAN+rVV10", "starting_structure": "a calculated one from the Alexandria database"}, "ground_state": {"method": "r²SCAN+rVV10", "program": "dft", "energy_above_hull_meV_per_atom": 63, "magnetic_order": "none"}, "notes_on_the_results": {"notes": ["Every transition is moved up by 0.61 eV, which makes the least direct gap 3.74 eV, as in HSE06. The band gap in HSE06 is 3.24 eV, and without phonons nothing is absorbed between the two.", "The transition across r²SCAN+rVV10's least direct gap, at the zone-boundary point k = (0, 1, 0), is allowed: its Kane energy 2|p|²/m is 3.04 eV, as a mean over polarisations.", "The polarisations' onsets lie close together: their spread, from where one reaches 1 per μm to where all do, is 0.05 eV.", "Up to 11 eV, the mean ε₂, smoothed by 0.1 eV, has peaks of 7.3 at 3.9 eV, 2.7 at 5.3 eV, 2.6 at 6.4 eV and 3.7 at 9.8 eV."]}, "run_times": {"this_property": ["HSE06 single point with band energies (9 atoms, 63 k-points, bands at 8 k-points): 16 s on 16 vCPUs (AMD EPYC).", "r²SCAN+rVV10 single point with independent-particle optics (9 atoms, 96 k-points, 48-point k-mesh for the optics, 85 bands, k·p interpolation between the k-points): 32 s on 4 vCPUs (AMD EPYC).", "r²SCAN+rVV10 single point with independent-particle optics (9 atoms, 96 k-points, 1 k-point for the optics, 22 empty bands): 18 s on 4 vCPUs (AMD EPYC).", "Together these used 7.6 vCPU-minutes."]}}